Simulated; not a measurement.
{"formula": "C24H38Si2", "space_group": "P-1", "property": "band gap under pressure", "method": {"name": "r²SCAN+rVV10, from cells of slightly less and more volume with the shape and atoms relaxed, at 0 K", "program": "dft", "known_error": "In our tests of r²SCAN on nine mostly stiff crystals without moments, the gap's dE/d ln V was on average 1.0 eV from the measured one and its dE/dP 7 meV per GPa, though a soft crystal's error per GPa can be many times that."}, "notes": ["Its molecules, chains or layers are only weakly bound to one another, so the modulus, and any slope per GPa, is rough.", "The remaining notes are on the crystal's structure and ground state.", "In a crystal of molecules, the gap in r²SCAN+rVV10 was typically 35 to 45% narrower than by G₀W₀ in our tests."], "caution": "Some of these results are doubtful; see the notes after them.", "structure": {"cell": {"a": 6.969, "b": 8.822, "c": 9.309, "alpha": 79.79, "beta": 73.4, "gamma": 78}, "sites": [["Si", "2i", 0.2136, 0.3649, 0.2442], ["C", "2i", 0.0245, 0.5452, 0.2876], ["C", "2i", 0.1529, 0.1999, 0.3961], ["C", "2i", 0.1761, 0.0245, 0.8152], ["C", "2i", 0.1915, 0.3127, 0.0636], ["C", "2i", 0.3216, 0.8807, 0.8585], ["C", "2i", 0.3614, 0.7522, 0.2801], ["C", "2i", 0.3674, 0.7937, 0.6023], ["C", "2i", 0.394, 0.7686, 0.744], ["C", "2i", 0.4268, 0.6215, 0.3921], ["C", "2i", 0.4385, 0.6515, 0.5323], ["C", "2i", 0.4885, 0.3922, 0.2296], ["C", "2i", 0.4865, 0.4668, 0.3631], ["H", "2i", -0.0101, 0.1984, 0.4268], ["H", "2i", 0.0341, 0.5886, 0.3875], ["H", "2i", 0.0422, 0.6393, 0.1937], ["H", "2i", 0.0462, 0.9911, 0.7923], ["H", "2i", 0.037, 0.2887, 0.085], ["H", "2i", 0.1284, 0.4822, 0.6902], ["H", "2i", 0.1194, 0.0985, 0.9056], ["H", "2i", 0.1973, 0.2106, 0.4967], ["H", "2i", 0.2052, 0.81, 0.3226], ["H", "2i", 0.2111, 0.4071, 0.9699], ["H", "2i", 0.2319, 0.0881, 0.3572], ["H", "2i", 0.2505, 0.0949, 0.7138], ["H", "2i", 0.2477, 0.8193, 0.9673], ["H", "2i", 0.2967, 0.2085, 0.0261], ["H", "2i", 0.2974, 0.9029, 0.5506], ["H", "2i", 0.3713, 0.7106, 0.1744], ["H", "2i", 0.4586, 0.8413, 0.2542], ["H", "2i", 0.4512, 0.9173, 0.8803], ["H", "2i", 0.4539, 0.5433, 0.8812]], "relaxed_in": "r²SCAN+rVV10", "starting_structure": "a measured one from the Crystallography Open Database"}, "values": {"gap_slope_with_pressure_meV_per_GPa": -19.0, "gap_slope_with_log_volume_eV": 0.19, "least_direct_gap_slope_with_log_volume_eV": 0.14, "hydrostatic_bulk_modulus_GPa": 9.8}, "ground_state": {"method": "r²SCAN+rVV10", "program": "dft", "energy_above_hull_meV_per_atom": 80, "band_gap_eV": 2.99, "magnetic_order": "none"}, "notes_on_the_results": {"notes": ["With 2% less and more volume (steps of 0.02 in ln V), and the shape and atoms relaxed, the pressure changes by +0.21 and −0.18 GPa, which is a bulk modulus of 9.8 GPa. Each 1% of volume changes a by 0.25%, b by 0.30% and c by 0.33%, and the angles too.", "The r²SCAN+rVV10 gap changes by −5 meV when squeezed and by +3 meV when stretched, so dE/d ln V is 0.19 eV and dE/dP is −19.0 meV per GPa.", "The least direct gap changes by −3 meV when squeezed and by +3 meV when stretched, so its dE/d ln V is 0.14 eV and its dE/dP is −14.0 meV per GPa.", "A slope of under 1 eV in the volume is within the method's error, so even its sign is unsure.", "The remaining notes are on the crystal's structure and ground state.", "Its volume ends 7% smaller than in the measured structure from which it began. The calculation leaves out thermal and zero-point expansion."]}, "run_times": {"this_property": ["r²SCAN+rVV10 relaxation in a fixed cell, 11 runs (64 atoms, 84 k-points): from 48 s (4 steps) to 3.0 min (9 steps) on 16 vCPUs (Intel Xeon), summing to 16 min.", "r²SCAN+rVV10 single point with band energies, 3 runs (64 atoms): from 32 s (24 k-points, bands at 82 k-points) to 41 s (18 k-points, bands at 66 k-points) on 16 vCPUs (Intel Xeon), summing to 1.9 min.", "Together these used 4.8 vCPU-hours."]}}